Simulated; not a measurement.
{"formula": "Ba2SrSnO", "space_group": "Imma", "property": "lattice thermal conductivity", "of": {"temperature_K": 300}, "method": {"name": "the phonons' Boltzmann equation by relaxation times, with three-phonon and isotope scattering but none by electrons, and wave-like tunnelling between branches, on forces from r²SCAN+rVV10", "program": "The DFT code and phono3py 4.13, with our own scripts for the force constants", "known_error": "In our tests near 300 K, some in PBEsol, crystals that were too anharmonic for this method or had imaginary modes came out at 0.3 to 4 times the measured value."}, "notes": ["Ba and Sr are ordered here on sites with like surroundings, over which a real sample may mix them at random. The conductivity is the ordered model's. Scattering by disorder is left out, so the disordered alloy's may be several times lower, above all where it mixes unlike masses.", "The supercells' electrons are smeared by 0.2 eV, which weakens any anomaly that comes from the Fermi surface.", "The values leave out spin–orbit coupling."], "caution": "Some of these results are doubtful; see the notes after them.", "structure": {"cell": {"a": 7.627, "b": 10.451, "c": 7.654}, "sites": [["Ba", "8g", 0.25, 0.0105, 0.25], ["Sr", "4e", 0, 0.25, 0.9766], ["Sn", "4e", 0, 0.25, 0.5057], ["O", "4a", 0, 0, 0]], "relaxed_in": "r²SCAN+rVV10", "starting_structure": "a calculated one, made by putting other elements into a structure from the Materials Project or the Crystallography Open Database and relaxing it with the learned potential PET-OMat"}, "values": {"conductivity_W_per_m_K": null}, "ground_state": {"method": "r²SCAN+rVV10", "program": "dft", "energy_above_hull_meV_per_atom": 24, "magnetic_order": "none"}, "notes_on_the_results": {"notes": ["The conductivity isn't settled, since the fitted force constants give imaginary phonons, among them one of 7i cm⁻¹ at Γ, with 51% of its kinetic energy on Ba and 45% on Sr, which may be the fit's error or a real instability.", "With the imaginary modes simply left out, phono3py gives 1.4 W/(m K) at 300 K, as a mean over directions, with principal values from 1.3 to 1.6. That is by relaxation times and tunnelling, and without four-phonon scattering. It may be far off, and counts as no value. In our test in DFT, five real crystals with modes of up to 110i cm⁻¹ came out at 0.3 to 1.9 times their measured conductivities.", "In r²SCAN+rVV10 the crystal has no gap, or one of under 0.1 eV. Heat that electrons carry, which is most of a good metal's, is left out, and so is their scattering of phonons. In our test, InAs, InSb and black phosphorus, whose calculated gaps are under 0.1 eV, came within 13% of their measured conductivities. Cu, TiC and θ-TaN came within 15% of the lattice's part in published calculations that have that scattering, but W was 4 times as high. Al was about 2 to 3.5 times as high as published even without it. TiN, HfN, TaC and NbC, which were checked for their high values, were 4 to 9 times as high as published lattice parts.", "Its harmonic spectrum, by frozen waves, leaves it unsettled whether any mode is imaginary. The lowest came out at 6i cm⁻¹ at Γ.", "The remaining notes are on the crystal's structure and ground state.", "The ground state's bands, in r²SCAN+rVV10, touch or overlap only slightly, and that functional can close a real gap."]}, "run_times": {"this_property": ["Drawing of randomly displaced supercells: 1 s on 4 vCPUs (AMD EPYC).", "r²SCAN+rVV10 single point, 132 runs: from 11 s (40 atoms, 16 k-points) to 60 s (50 atoms, 24 k-points) on 16 vCPUs, summing to 66 min.", "phono3py, harmonic phonons, after a fit of force constants to given forces (10 atoms, 810 q-points): 33 s on 16 vCPUs (AMD EPYC).", "phono3py, phonon Boltzmann transport by relaxation times with three-phonon scattering, after a fit of force constants to given forces (10 atoms, 810 q-points): 2.4 min on 16 vCPUs (AMD EPYC).", "Together these used 18 vCPU-hours."]}}